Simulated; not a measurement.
{"formula": "Mg2VCl6", "space_group": "C2/m", "property": "altermagnetism and spin splitting", "method": {"name": "r²SCAN+U+rVV10 (U = 1 eV on V)", "program": "dft", "known_error": "Its classing of a given order agreed with a second analysis for all 137 antiferromagnets in our tests, so it is as sure as the calculated order and structure."}, "notes": ["The remaining notes are on the crystal's structure and ground state.", "In our tests on five chlorides and bromides, the gap in r²SCAN with a U was up to 1.5 eV too narrow.", "r²SCAN+U+rVV10 can choose the wrong magnetic order, or give one to a crystal that really has none."], "values": {"is_altermagnet": false, "largest_spin_moment_within_a_sphere_μB": 2.49}, "structure": {"cell": {"a": 15.657, "b": 3.606, "c": 7.173, "beta": 102.47}, "sites": [["Mg", "4i", 0.3335, 0, 0.6668], ["V", "2a", 0, 0, 0], ["Cl", "4i", 0.1631, 0, 0.0911], ["Cl", "4i", 0.17, 0, 0.5753], ["Cl", "4i", 0.4967, 0, 0.7573]], "relaxed_in": "r²SCAN+U+rVV10 (U = 1 eV on V)", "starting_structure": "a calculated one from the Alexandria database"}, "ground_state": {"method": "r²SCAN+U+rVV10", "program": "dft", "energy_above_hull_meV_per_atom": 0, "magnetic_order": "antiferromagnetic"}, "notes_on_the_results": {"notes": ["In the calculated order, spins are opposed in all of the V–V pairs at 3.61 Å. The real crystal's pattern can be another.", "It isn't an altermagnet, since a translation takes one spin's atoms to the other's, which makes the two spins' bands the same at every k-point. None of the orders that were searched is one."]}}